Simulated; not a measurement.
{"formula": "YBiGeO5", "space_group": "Pbca", "property": "spin–orbit splittings at the band edges", "method": {"name": "r²SCAN with spin–orbit coupling", "program": "dft", "known_error": "In our tests on 11 semiconductors with no atom heavier than tellurium, r²SCAN's split-off energies were typically 5% under the measured ones (in Carrier and Wei, arXiv:cond-mat/0403409), while its gaps are usually too narrow, and its spin splittings have had only one test against measurement (Sakano et al., arXiv:1205.3005)."}, "notes": ["The bands, and so the gap, were made self-consistent with spin–orbit coupling, with no atom moved.", "The crystal has an inversion, which with time reversal keeps every level twofold, so no band's spins are split.", "Coordinates of k are in the reciprocal axes of the conventional cell.", "The remaining notes are on the crystal's structure and ground state.", "With spin–orbit coupling a gap in r²SCAN is usually too narrow, so it needn't be nearer the real one than the gap without."], "caution": "The crystal's structure or ground state is in some doubt; see the notes after the results.", "values": {"r²SCAN_gap_without_the_coupling_eV": 4.06, "r²SCAN_gap_with_the_coupling_eV": 3.74, "valence_top_at": "near k = (0.29, 0, 0)", "conduction_bottom_at": "Γ", "valence_spin_splitting_meV": 0, "valence_spin_splitting_coefficient_α_eV_Å": 0, "conduction_spin_splitting_meV": 0, "conduction_spin_splitting_coefficient_α_eV_Å": 0}, "structure": {"cell": {"a": 5.351, "b": 15.274, "c": 11.066}, "sites": [["Y", "8c", 0.01, 0.0531, 0.141], ["Bi", "8c", 0.0441, 0.7375, 0.1475], ["Ge", "8c", 0.0076, 0.0967, 0.5962], ["O", "8c", 0.0621, 0.1984, 0.6693], ["O", "8c", 0.1415, 0.5216, 0.81], ["O", "8c", 0.1869, 0.6251, 0.0267], ["O", "8c", 0.1982, 0.5631, 0.542], ["O", "8c", 0.2489, 0.1519, 0.2644]], "relaxed_in": "r²SCAN", "starting_structure": "a calculated one from the Materials Project"}, "ground_state": {"method": "r²SCAN", "program": "dft", "energy_above_hull_meV_per_atom": 0, "magnetic_order": "none"}, "notes_on_the_results": {"notes": ["Without the coupling, neither edge is a threefold level that lies clear of the other bands, so no split-off energy is given.", "The remaining notes are on the crystal's structure and ground state.", "The ground state's band edges weren't searched for again with spin–orbit coupling, so its gap with that may be too wide.", "Without spin–orbit coupling, a wide gap in r²SCAN of an oxide of Bi is typically within about 10% of the measured edge of absorption."]}, "run_times": {"this_property": ["r²SCAN+SOC single point with band energies (64 atoms, 12 k-points, with a search for the band edges over many further k-points): 2.4 min on 16 vCPUs (Intel Xeon)."]}}